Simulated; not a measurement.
{"formula": "MgTiF6", "space_group": "R-3", "property": "Seebeck coefficient against doping and temperature", "of": {"carriers": "electrons"}, "method": {"name": "Boltzmann equation at a constant relaxation time, on HSE06's bands with spin–orbit coupling, as our own script fitted them to its levels and r²SCAN's", "program": "The DFT code and BoltzTraP2 26.3.1", "known_error": "In our only tests with gaps over 1 eV in r²SCAN, on three oxides and TiCoSb, whose gaps reach 2.2 eV, it fell short of all 14 measured coefficients, typically by a third."}, "notes": ["BoltzTraP2 interpolated the bands from 60 k-points that symmetry leaves distinct, and misses further points near the edges by about 1 meV.", "Each mass is that of one parabolic band with as many electrons and the same conductivity or Seebeck coefficient.", "The values without an axis are for grains of all orientations side by side.", "While one sign of carrier conducts, the coefficient depends on how the relaxation time changes with energy, and not on its length. The second set of values has scattering in proportion to the density of states, which in doped crystals missed measurements by more, nearly always falling short, and sometimes had the wrong sign.", "Doping only moves the Fermi level in the static crystal's bands, which is crude at 10²¹ per cm³. Phonon drag and polarons are left out, and whether the crystal can be so doped or so heated isn't calculated.", "The remaining notes are on the crystal's structure and ground state.", "The gap of a halide in r²SCAN is typically 25 to 35% too narrow, by our tests."], "caution": "Some of these results are doubtful; see the notes after them.", "values": {"net_doping_per_cm3": [1e+18, 1e+19, 1e+20, 1e+21], "seebeck_coefficient_microvolt_per_K": {"300 K": [-904, -706, -507, -308], "600 K": [-931, -733, -534, -335], "900 K": [-938, -740, -542, -342]}, "seebeck_coefficient_with_scattering_by_density_of_states_microvolt_per_K": {"300 K": [-892, -694, -496, -298], "600 K": [-934, -736, -537, -338], "900 K": [-945, -747, -548, -349]}, "seebeck_coefficient_by_axis_microvolt_per_K": {"a": {"300 K": [-898, -700, -501, -302], "600 K": [-928, -730, -531, -332], "900 K": [-937, -739, -540, -341]}, "c": {"300 K": [-912, -713, -515, -316], "600 K": [-934, -736, -538, -338], "900 K": [-940, -742, -543, -344]}}, "conductivity_over_relaxation_time_1e18_per_ohm_m_s": {"300 K": [0.00084, 0.0084, 0.084, 0.82], "600 K": [0.00049, 0.0049, 0.049, 0.48], "900 K": [0.00034, 0.0034, 0.034, 0.34]}, "conductivity_over_relaxation_time_by_axis_1e18_per_ohm_m_s": {"a": {"300 K": [0.00072, 0.0072, 0.071, 0.69], "600 K": [0.0004, 0.004, 0.04, 0.39], "900 K": [0.00028, 0.0028, 0.028, 0.27]}, "c": {"300 K": [0.0011, 0.011, 0.11, 1.1], "600 K": [0.00066, 0.0066, 0.066, 0.65], "900 K": [0.00047, 0.0047, 0.047, 0.46]}}, "fermi_level_above_the_conduction_band_bottom_eV": {"300 K": [-0.23, -0.17, -0.11, -0.05], "600 K": [-0.5, -0.38, -0.26, -0.14], "900 K": [-0.78, -0.6, -0.42, -0.24]}, "conductivity_mass_in_electron_masses": {"300 K": [34, 34, 34, 35], "600 K": [58, 58, 58, 59], "900 K": [83, 83, 83, 84]}, "seebeck_mass_in_electron_masses": {"300 K": [24, 24, 24, 23], "600 K": [15, 15, 15, 14], "900 K": [10, 10, 10, 10]}, "highest_power_factor_over_relaxation_time_1e10_W_per_m_K2_s": {"300 K": 7.7, "600 K": 5.4, "900 K": 3.9}, "doping_at_that_power_factor_per_cm3": {"300 K": 1e+21, "600 K": 1e+21, "900 K": 1e+21}, "seebeck_coefficient_at_that_power_factor_microvolt_per_K": {"300 K": -308, "600 K": -335, "900 K": -342}, "gap_of_these_bands_eV": 7.02}, "structure": {"cell": {"a": 5.241, "c": 13.344}, "sites": [["Mg", "3a", 0, 0, 0], ["Ti", "3b", 0, 0, 0.5], ["F", "18f", 0.0101, 0.425, 0.2475]], "relaxed_in": "r²SCAN", "starting_structure": "a calculated one from the Materials Project"}, "ground_state": {"method": "r²SCAN", "program": "dft", "energy_above_hull_meV_per_atom": 0, "magnetic_order": "none"}, "notes_on_the_results": {"notes": ["The electrons are so heavy that they may hop rather than move in bands, which the calculation assumes.", "The bands are r²SCAN's, corrected by a fit to HSE06's own levels at 55 k-points. Near the edges the fit misses a point that is left out of it by about 2 meV, on average.", "The bands have a gap of 7.02 eV, against a gap of 5.33 eV in r²SCAN with spin–orbit coupling.", "Within 0.3 eV of their bottom, the conduction bands have minima at Γ (one valley, shared by 2 bands) and at Γ (one valley, 0.04 eV higher).", "The highest power factor is sought among the dopings of 10¹⁷ to 10²¹ per cm³ that give the coefficient the carriers' own sign, and leave the Fermi level within 0.5 eV of the gap. At 300, 600 and 900 K it is still rising at one of those limits."]}, "run_times": {"this_property": ["r²SCAN+SOC single point with band energies, 2 runs (8 atoms, 98 k-points): 5 s (bands at 28 k-points) and 7 s (bands at 60 k-points) on 16 vCPUs (AMD EPYC).", "r²SCAN+SOC single point with band energies (8 atoms, 98 k-points, bands at 14 k-points): 17 s on 4 vCPUs (Intel Xeon).", "Gaussian-process model of a hybrid's correction to the bands, 3 runs: 1 to 2 s each on 4 vCPUs (Intel Xeon), summing to 4 s.", "HSE06+SOC single point with band energies, 2 runs (8 atoms, 4×4×4 k-mesh, light settings): 30 s (bands at 18 k-points) and 49 s (bands at 23 k-points) on 16 vCPUs (AMD EPYC).", "BoltzTraP2, band interpolation and Boltzmann transport (8 atoms, 12 bands, 60 irreducible k-points): 9 s on 4 vCPUs (Intel Xeon).", "BoltzTraP2, band interpolation and search for valleys (8 atoms, 12 bands, 60 irreducible k-points): 3 s on 4 vCPUs (Intel Xeon).", "Together these used 26 vCPU-minutes."]}}